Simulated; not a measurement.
{"step": "chd* → cyclo[CH2CHCHCHCHCH]* + H*", "abbreviations": {"chd": "1,3-cyclohexadiene, C6H8"}, "face": "hexagonal MoSi₂(10-11)", "about": "Part of a network of reactions for the thermal atomic layer deposition of MoSi2 on itself. The slab was cut from the crystal at rev-vdW-DF2's lattice (a = 4.612, c = 6.600 Å), and is 6.8 Å thick, with its lowest 45% of atoms held and Si outermost. In rev-vdW-DF2 it had the lowest surface energy, by only 0.7%, of 24 endings of 6 low-index faces that aren't polar, each in its smallest cell, at chemical potentials midway between those of the film's equilibria with its two neighbouring solids. In rev-vdW-DF2's tests of this slab with Cl, CO and an adatom, a finer k-mesh than the energies' moved an energy of adsorption by up to 0.02 eV (1.5%), a wider cell (where the site was the same) by 0.02 eV (1.3%), and more held layers by 0.03 eV (2.0%), where the percentages are of those energies' mean size. The solid MoSi2 of a cycle's reactions is the usual form, against which this one's static energy is +0.028 eV an atom in rev-vdW-DF2. The film is taken to be this form of the crystal, though it may grow in another, or be amorphous.", "method": "Plane-wave PAW DFT in our DFT code. rev-vdW-DF2 made the structures and vibrations, from starts that learned potentials proposed, and r²SCAN+rVV10, optB88-vdW and RPBE are single points on those structures. optB88-vdW is close kin to rev-vdW-DF2, so their agreement shows little, and RPBE has no dispersion, so it binds large fragments too weakly. A star marks what is adsorbed. Each fragment is alone in its cell on a clean face, where a film that grows is crowded and rough. Energies are electronic, with no zero-point energy unless they say so. The slab is Mo18Si42, with its lowest 27 atoms held, in a cell of 1.07 nm² by 25 Å, with a dipole correction. Its k-mesh is 2×2 shifted for structures and 3×3 for energies, which are extrapolated from a Gaussian smearing of 0.2 eV. Each energy had a search for lower electronic states. rev-vdW-DF2's also tested for a magnet, and the other methods have spin only where it found one. Wavenumbers are with the slab held still, so by the reduced mass the stretch of a bond to one of its atoms is too low, by up to about half where that atom is much the lighter. Reactants and products are each at their lowest found, and apart, from runs that aren't among those timed here. Free molecules and solids were relaxed in rev-vdW-DF2 too, in cells and meshes of their own, and each method has one cutoff for them and the slab. Atoms count as bonded within 1.22 times the sum of their covalent radii plus 0.1 Å, and hollows of different stacking aren't told apart.", "search": "The learned potential PET-MAD began 18 scans and 40 guesses with the bonds half made, and refined the lowest, which it also tried at 24 other places. Another learned potential climbed from 32 copies of the lowest tops. DFT tried 3 of the lowest paths, and a lower one may exist. Moves between sites and conformers are taken to be faster than the step. One calculator jumped between all these structures, which is the likely cause of any warning on its trajectory's energy.", "known_errors": ["Against 15 barriers of small molecules on Ru, Rh, Ir and NiAl, derived from measurements (three are those of functionals that match molecular beams, one of them RPBE), the mean absolute error was 0.41 eV (46% of the mean size) in rev-vdW-DF2, 0.50 (55%) in r²SCAN+rVV10, 0.35 (39%) in optB88-vdW and 0.16 (18%) in RPBE. On average rev-vdW-DF2 put the 7 from the gas 0.56 eV (77%) too low, the 5 splittings on the surface 0.29 eV (31%) too low and the 3 recombinations 0.28 eV (22%) too high. In rev-vdW-DF2, 29 differences between them of over 0.2 eV (0.87 on average) were 58% off, and 86% had the right sign. So rev-vdW-DF2 missed our pass mark (0.2 eV and 25%, with differences under 50% off and 85% right in sign). RPBE met it. Trends between faces are barely tested. No measured case had a halogen, a precursor or a large ligand, or was on Mo or a silicide.", "A random 162 steps were searched again on PET-MAD alone, about three times as hard and from another seed. In rev-vdW-DF2 its top was over 0.1 eV lower (about 14% of a typical barrier) in 24, and that much higher in 11. Only 10 of the lower ones were converged saddles that lead to the products, and those were at most 0.5 eV lower.", "As a test of the program alone, VASP made r²SCAN+rVV10 single points on the same structures for 1099 steps of smaller fragments without spin. Its barriers differed from our DFT code's by a mean 0.004 eV (0.6% of their mean size), and by at most 0.03."], "outcome": "The top is a saddle that was converged on DFT's forces, with a negative curvature along its mode. DFT relaxations from its two sides gave the structures before and after it. Those could stop at 0.05 eV/Å, so either may be a shelf and no true minimum.", "top_above_the_reactants_eV": {"rev-vdW-DF2": 1.14, "r²SCAN+rVV10": 1.22, "optB88-vdW": 1.22, "RPBE": 1.35, "range": "0.21 eV, 17% of their mean size (0.08 eV without RPBE)"}, "top_above_the_free_molecule_eV": {"rev-vdW-DF2": -0.33, "r²SCAN+rVV10": -0.47, "optB88-vdW": -0.24, "RPBE": 0.94, "range": "1.41 eV, 285% of their mean size (0.23 eV without RPBE)", "signs": "differ, but only by RPBE's"}, "reaction_energy_eV": {"rev-vdW-DF2": 0.24, "r²SCAN+rVV10": 0.18, "optB88-vdW": 0.28, "RPBE": 0.57, "range": "0.39 eV, 123% of their mean size (0.10 eV without RPBE)", "signs": "agree"}, "rates": {"about": "By transition-state theory, at kT/h over the highest in free energy of the top and the two sides, with no tunnelling, diffusion or count of equivalent paths. Where two fragments meet, a constant is per site, and is to be multiplied by both coverages. The adsorbate's atoms vibrate harmonically on a rigid slab, with imaginary modes and those under 50 cm⁻¹ raised to that, which understates the entropy of what is loosely bound.", "°C": [200, 300, 400], "forward": {"rev-vdW-DF2_zero_point_change_to_the_top_eV": -0.2, "rev-vdW-DF2_prefactor_over_the_top_at_300_°C_per_s": "4.0e+12", "log10_rate_constant_per_s": {"rev-vdW-DF2": [2.5, 4.3, 5.6], "r²SCAN+rVV10": [1.7, 3.7, 5.1], "optB88-vdW": [1.6, 3.6, 5.0], "RPBE": [0.2, 2.4, 4.0], "range": [2.3, 1.9, 1.6], "range_without_RPBE": [0.9, 0.7, 0.6]}}, "backward": {"rev-vdW-DF2_zero_point_change_to_the_top_eV": -0.08, "rev-vdW-DF2_prefactor_over_the_top_at_300_°C_per_s": "4.4e+13", "log10_rate_constant_per_s": {"rev-vdW-DF2": [4.8, 6.4, 7.6], "r²SCAN+rVV10": [3.5, 5.3, 6.6], "optB88-vdW": [4.4, 6.1, 7.3], "RPBE": [6.2, 7.5, 8.5], "range": [2.7, 2.2, 1.9], "range_without_RPBE": [1.3, 1.1, 1.0]}}, "from_the_gas": {"about": "Of an ideal gas that is trapped at every collision, and then either leaves or takes this step, on 15 sites a nm².", "collisions_per_site_and_s_at_10_Pa": [9000.0, 8200.0, 7600.0], "log10_chance_per_collision": {"rev-vdW-DF2": [-0.6, -1.2, -1.7], "r²SCAN+rVV10": [0.0, -0.3, -0.7], "optB88-vdW": [-1.4, -1.9, -2.3], "RPBE": [-13.9, -12.3, -11.1], "range": [13.9, 12.0, 10.4], "range_without_RPBE": [1.4, 1.6, 1.6]}}}, "in_rev-vdW-DF2": {"apart": {"chd*": "C to 1 Si (×2)", "cyclo[CH2CHCHCHCHCH]*": "C to 1 Si (×3)", "H*": "H to 1 Mo and 1 Si"}, "along_the_path": {"before": {"eV_against_the_top_on_the_structures_mesh": -1.07, "parting_C10–H12_Å": 1.11, "bonded": "C to 1 Si (×2)"}, "top": {"eV_against_the_top_on_the_structures_mesh": 0.0, "parting_C10–H12_Å": 1.84, "bonded": "C to 1 Si (×2); H to 1 Mo"}, "after": {"eV_against_the_top_on_the_structures_mesh": -0.33, "parting_C10–H12_Å": 3.09, "bonded": "C to 1 Si (×3); H to 1 Mo and 1 Si"}}, "at_the_top": {"bonds_to_the_slab_Å": {"C3–Si(s)": [1.96], "C5–Si(s)": [1.93], "H12–Mo(s)": [1.88]}, "own_bonds_Å": {"C1–C3": 1.48, "C3–C5": 1.54, "C5–C7": 1.53, "C7–C10": 1.5, "C1–C13": 1.38, "C10–C13": 1.4}, "bader_charge_e": -1.29, "bader_charges_e": {"C1": -0.07, "C3": -0.55, "C5": -0.58, "C7": 0.04, "C10": -0.04, "C13": -0.01}, "work_function_eV": {"clean": 5.07, "with_it": 4.21}, "d_band_centre_of_the_bonded_atoms_when_clean_eV": -0.1, "largest_move_of_a_slab_atom_Å": 0.25, "wavenumbers_cm-1": "565i 71 101 154 166 252 284 432 491 527 551 614 619 731 785 814 861 891 924 947 972 982 1021 1061 1100 1132 1149 1189 1242 1271 1296 1357 1413 1449 1488 2880 2933 2935 2972 3061 3077 3090", "structure_Å": "C1 0.00 0.00 2.21; H2 -0.63 0.89 2.33; C3 -0.65 -1.25 1.78; H4 -1.60 -1.44 2.30; C5 0.29 -2.47 1.73; H6 -0.29 -3.39 1.92; C7 1.51 -2.37 2.64; H8 2.21 -3.21 2.44; H9 1.21 -2.46 3.71; C10 2.18 -1.05 2.44; H11 3.24 -0.94 2.65; H12 2.37 -1.45 0.65; C13 1.36 0.09 2.44; H14 1.81 1.08 2.60; Si(s) -1.08 -0.73 -0.07; Si(s) 0.97 -2.69 -0.06; Mo(s) 2.87 -1.19 -1.15"}}, "notes": ["No barrier was sought between the gas and its adsorbed state."], "run_times": ["a search for a fragment's poses with the learned potential PET-MAD (74 atoms): 488 s on 16 vCPUs (AMD EPYC).", "a search for a step's saddles with the learned potential PET-MAD (74 atoms): 656 s on 16 vCPUs (AMD EPYC).", "rev-vdW-DF2 search for a saddle and its ends in our DFT code, with the learned potential PET-MAD choosing the steps (74 atoms): 1,983 s on 16 vCPUs (Intel Xeon).", "rev-vdW-DF2 relaxation of a slab in our DFT code (60 atoms): 35 s on 16 vCPUs (Intel Xeon).", "rev-vdW-DF2 single point on a slab in our DFT code, with a search for lower electronic states, 3 runs (60 to 74 atoms): 21 to 743 s each on 16 vCPUs (AMD EPYC, Intel Xeon).", "r²SCAN+rVV10 single point on a slab in our DFT code, with a search for lower electronic states, 2 runs (60 to 74 atoms): 89 to 94 s each on 16 vCPUs (AMD EPYC, Intel Xeon).", "optB88-vdW single point on a slab in our DFT code, with a search for lower electronic states, 2 runs (60 to 74 atoms): 38 to 72 s each on 16 vCPUs (Intel Xeon).", "RPBE single point on a slab in our DFT code, with a search for lower electronic states, 2 runs (60 to 74 atoms): 33 to 51 s each on 16 vCPUs (Intel Xeon).", "searches for saddles and their ends with a learned potential, and not DFT (74 atoms): 29 s on one shared H100.", "rev-vdW-DF2 force constants of an adsorbate by finite differences in our DFT code, 3 runs (74 atoms): 204 to 546 s each on 16 vCPUs (AMD EPYC, Intel Xeon)."]}